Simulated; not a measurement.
{"formula": "FrUSbO6", "space_group": "Imma", "property": "spin–orbit splittings at the band edges", "method": {"name": "r²SCAN with spin–orbit coupling", "program": "dft", "known_error": "In our tests on 11 semiconductors with no atom heavier than tellurium, r²SCAN's split-off energies were typically 5% under the measured ones (in Carrier and Wei, arXiv:cond-mat/0403409), while its gaps are usually too narrow, and its spin splittings have had only one test against measurement (Sakano et al., arXiv:1205.3005)."}, "notes": ["The bands, and so the gap, were made self-consistent with spin–orbit coupling, with no atom moved.", "The crystal has an inversion, which with time reversal keeps every level twofold, so no band's spins are split.", "Coordinates of k are in the reciprocal axes of the conventional cell.", "The remaining notes are on the crystal's structure and ground state.", "Nearly all the compounds of Fr from which the hull is built are copies of like elements' compounds, so a missing competing phase is likelier than usual.", "Where empty 5f levels set the gap, that in r²SCAN can be far narrower than a hybrid functional's, and we haven't tested it against measurement.", "With spin–orbit coupling a gap in r²SCAN is usually too narrow, so it needn't be nearer the real one than the gap without."], "structure": {"cell": {"a": 7.344, "b": 7.908, "c": 10.81}, "sites": [["Fr", "4e", 0, 0.25, 0.6156], ["U", "4a", 0, 0, 0], ["Sb", "4c", 0.25, 0.25, 0.25], ["O", "4e", 0, 0.25, 0.3143], ["O", "4e", 0, 0.25, 0.9312], ["O", "16j", 0.1952, 0.071, 0.1257]], "relaxed_in": "r²SCAN", "starting_structure": "a guess, made by putting other elements into another crystal's structure, with its cell estimated from like compounds, by learned potentials and a fit to DFT's volumes"}, "values": {"r²SCAN_gap_without_the_coupling_eV": 1.93, "r²SCAN_gap_with_the_coupling_eV": 1.7, "valence_top_at": "zone-boundary point k = (0, 0, 1)", "conduction_bottom_at": "Γ", "valence_spin_splitting_meV": 0, "valence_spin_splitting_coefficient_α_eV_Å": 0, "conduction_spin_splitting_meV": 0, "conduction_spin_splitting_coefficient_α_eV_Å": 0}, "ground_state": {"method": "r²SCAN", "program": "dft", "energy_above_hull_meV_per_atom": 0, "magnetic_order": "none"}, "notes_on_the_results": {"notes": ["Without the coupling, neither edge is a threefold level that lies clear of the other bands, so no split-off energy is given."]}, "run_times": {"this_property": ["r²SCAN+SOC single point with band energies (18 atoms, 3×3×3 k-mesh, with a search for the band edges over many further k-points): 5.7 min on 16 vCPUs (Intel Xeon)."]}}